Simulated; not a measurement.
{"formula": "LiSr3Os2O9", "space_group": "P-3m1", "property": "relaxed structure and formation energy", "method": {"name": "r²SCAN", "program": "dft", "known_error": "On oxides and halides in our tests, it missed measured formation enthalpies by 0.07 eV per atom and volumes by 1% on average. Its competing phases and elements may have used any of our builds. Put on one zero, their energies agreed within 0.13 meV per atom in nine of ten, but about one magnetic run in fifty ended in another state."}, "notes": ["A learned potential took the relaxation's first steps, and DFT finished it. No distortion of lower symmetry was looked for, except any that an order of spins or orbitals brings, so the crystal may be unstable against one.", "The values with spin–orbit coupling rest on a further run, with no atom moved and the spins started along c. All the others leave it out.", "The hull is built from a list of measured and predicted phases of these elements, in the same method. Most of those were relaxed by a learned potential and then loosely by DFT, which in a few left the potential's cell as it was.", "In our tests the cohesive energies of 22 transition metals missed by 0.4 eV per atom on average, and a compound carries its elements' errors in proportion.", "The states at the Fermi level are averaged over about 0.1 eV.", "A label such as Sr1 counts that element's sites, in the structure's order.", "The formation energy is relative to bcc Li, fcc Sr (ferromagnetic in r²SCAN, unlike the real metal; the moments lower that metal by about 8 meV per Sr atom), hcp Os and O₂ molecules.", "Our list of phases has no other structure of this formula, so none was compared.", "Without a U, r²SCAN can turn an insulating oxide or halide with moments into a metal.", "The magnetic orders were compared without spin–orbit coupling, which is strong on Os, and can change which is lowest.", "r²SCAN can give a metal moments that are too large, or that the real one lacks, and can choose the wrong order."], "values": {"formation_energy_eV_per_atom": -2.205, "energy_above_hull_meV_per_atom": 0, "cohesive_energy_eV_per_atom": 5.46, "band_gap_eV": 0.0, "states_at_fermi_level_per_eV_per_atom": 0.25, "unenhanced_sommerfeld_coefficient_mJ_per_K2_per_mol_of_atoms": 0.58, "density_g_per_cm3": 7.22, "volume_Å3_per_atom": 12.18, "magnetic_order": "antiferromagnetic", "kind_of_order_is_decided_in_this_method": true, "net_moment_μB_per_formula_unit": 0.0, "formation_energy_with_spin_orbit_eV_per_atom": -2.209, "band_gap_with_spin_orbit_eV": 0.0, "states_at_fermi_level_with_spin_orbit_per_eV_per_atom": 0.3, "dimensions_of_bonding": 3, "is_polar": false, "nearest_neighbours_Å": {"Os–O": 1.87, "Li–O": 2.05, "Sr–O": 2.72}, "neighbours": {"Li": "6 O at 2.05 Å [LiO₆ octahedron]", "Sr1": "12 O (6 at 2.77 and 6 at 2.78 Å) [SrO₁₂ cuboctahedron]", "Sr2": "12 O (3 at 2.72, 6 at 2.78 and 3 at 2.88 Å) [SrO₁₂ cuboctahedron]", "Os": "6 O (3 at 1.87 and 3 at 1.98 Å) [OsO₆ octahedron]", "O1": "2 Os at 1.98 Å (180° apart) and 4 Sr (2 at 2.78 and 2 at 2.88 Å)", "O2": "1 Os at 1.87 Å, 1 Li at 2.05 Å and 4 Sr (1 at 2.72, 1 at 2.77 and 2 at 2.78 Å)"}, "shortest_distances_of_other_pairs_Å": {"Sr–Os": 3.28, "Li–Sr": 3.37, "Sr–Sr": 3.81, "Li–Os": 3.92, "Os–Os": 3.97}, "lowest_mixture_of_other_formulas": [{"formula": "Sr2OsO5", "space_group": "C2/m", "share_of_atoms": 0.533, "formation_energy_eV_per_atom": -2.281, "structure_is_from": "our own calculations"}, {"formula": "Sr2Os2O7", "space_group": "Imma", "share_of_atoms": 0.209, "formation_energy_eV_per_atom": -1.987, "structure_is_by_analogy": true}, {"formula": "Li3OsO4", "space_group": "P-1", "share_of_atoms": 0.152, "formation_energy_eV_per_atom": -1.806, "structure_is_from": "our own calculations"}, {"formula": "LiSr3OsO6", "space_group": "R-3c", "share_of_atoms": 0.105, "formation_energy_eV_per_atom": -2.475, "structure_is_by_analogy": true}], "energy_above_that_mixture_meV_per_atom": -38}, "structure": {"cell": {"a": 5.556, "c": 6.836}, "sites": [["Li", "1a", 0, 0, 0], ["Sr", "1b", 0, 0, 0.5], ["Sr", "2d", "1/3", "2/3", 0.1509], ["Os", "2d", "1/3", "2/3", 0.6705], ["O", "3f", 0.5, 0, 0.5], ["O", "6i", 0.1723, 0.8277, 0.824]], "relaxed_in": "r²SCAN", "before_relaxation": {"source": "a calculated one from the Alexandria database", "space_group": "P-3m1", "cell": {"a": 5.614, "c": 6.903}, "sites": [["Li", "1a", 0, 0, 0], ["Sr", "1b", 0, 0, 0.5], ["Sr", "2d", "1/3", "2/3", 0.1436], ["Os", "2d", "1/3", "2/3", 0.6644], ["O", "3f", 0.5, 0, 0.5], ["O", "6i", 0.1728, 0.8272, 0.8229]]}}, "notes_on_the_results": {"notes": ["Through its 6 O, Li shares faces with 8 Sr, and corners with 6 Os. Through its 12 O, Sr1 shares faces with 2 Li, 6 Sr and 6 Os, and corners with 12 Sr. Through its 12 O, Sr2 shares faces with 3 Li, 6 Sr and 5 Os, and corners with 12 Sr. Through its 6 O, Os shares faces with 8 Sr, and corners with 3 Li and 3 Os (Os–O–Os 180°).", "The relaxed crystal is itself among the listed phases, one from Alexandria.", "Its Fermi level lies about 0.2 eV below a gap of about 0.6 eV, with 2 holes between them for every 30 atoms."]}, "run_times": {"relaxation_and_ground_state": ["The learned potential PET-MAD, first guess at the structure, which DFT may not use (15 atoms): 13 s on 4 vCPUs (AMD EPYC).", "r²SCAN single point, 6 runs (15 atoms): from 12 s (144 k-points, light settings) to 30 s (144 k-points, spin-polarised, light settings) on 4 vCPUs (Intel Xeon), summing to 2.0 min.", "r²SCAN single point, 10 runs (30 atoms, spin-polarised): from 5 s to 21 s (both of those: 81 k-points, light settings) on 16 vCPUs (Intel Xeon), summing to 2.4 min.", "r²SCAN relaxation, 8 runs (spin-polarised): from 15 s (15 atoms, 288 k-points, 6 steps) to 69 s (30 atoms, 120 k-points, 7 steps) on 16 vCPUs, summing to 4.0 min.", "r²SCAN single point with band energies (30 atoms, 243 k-points, bands at 69 k-points, spin-polarised): 58 s on 16 vCPUs (Intel Xeon).", "r²SCAN single point with density of states (30 atoms, 81 k-points, 648-point k-mesh for the density of states, spin-polarised): 57 s on 16 vCPUs (Intel Xeon).", "r²SCAN+SOC single point with density of states (30 atoms, 81 k-points, 648-point k-mesh for the density of states): 87 s on 16 vCPUs (Intel Xeon).", "Together these used 2.8 vCPU-hours."]}}